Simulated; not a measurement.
{"formula": "Pb2ScUS6", "space_group": "P2_1/c", "property": "Bader charges", "method": {"name": "r²SCAN, with Bader's analysis of the density", "program": "our DFT code", "known_error": "In our tests on over 100 crystals, our DFT code's and VASP's mean charges of an element differed by 0.01 e in the median, and by about 0.3 e at most, in perchlorates, where our DFT code's match a calculation with all the electrons."}, "notes": ["A Bader charge is not an oxidation state: in a salt it's usually smaller, and in an alloy it also counts how the atoms share the space.", "Our own script averages the atoms' charges, and gives any maximum of the density on a bond between two like atoms of a non-metal or metalloid to those atoms.", "The values leave out spin–orbit coupling.", "The remaining notes are on the crystal's structure and ground state.", "A partly filled 5f shell has several states in r²SCAN, and a calculation can end in one that is up to 0.1 eV per atom above the lowest, with another gap and another ranking of the magnetic orders.", "The ground state's moments on uranium are the spins alone, without the orbital moments that spin–orbit coupling brings. The real moments on uranium, and their order, may be quite different, or they may vanish.", "r²SCAN puts the filled 5f levels of uranium too high and the empty ones too low, so the real gap may be much wider than r²SCAN's.", "With spin–orbit coupling a gap in r²SCAN is usually too narrow, so it needn't be nearer the real one than the gap without.", "r²SCAN can choose the wrong magnetic order, or give one to a crystal that really has none."], "caution": "The crystal's structure or ground state is in some doubt; see the notes after the results.", "structure": {"cell": {"a": 6.812, "b": 7.21, "c": 11.965, "beta": 124.16}, "sites": [["Pb", "4e", 0.2248, 0.0717, 0.7463], ["Sc", "2a", 0, 0, 0], ["U", "2d", 0.5, 0, 0.5], ["S", "4e", 0.1339, 0.1956, 0.4468], ["S", "4e", 0.2527, 0.6936, 0.4433], ["S", "4e", 0.3596, 0.0269, 0.2474]], "relaxed_in": "r²SCAN", "starting_structure": "a calculated one from the Alexandria database"}, "values": {"mean_charges_e": {"Pb": 1.16, "Sc": 1.89, "U": 2.19, "S": -1.07}, "mean_basin_volumes_Å3": {"Pb": 24.0, "Sc": 10.2, "U": 18.2, "S": 27.8}}, "ground_state": {"method": "r²SCAN", "program": "our DFT code", "energy_above_hull_meV_per_atom": 18, "magnetic_order": "antiferromagnetic"}, "notes_on_the_results": {"notes": ["The remaining notes are on the crystal's structure and ground state.", "The ground state's band edges weren't searched for again with spin–orbit coupling, so its gap with that may be too wide."]}, "run_times": {"this_property": ["Our DFT code, r²SCAN single point with Bader charges (40 atoms, 48 k-points, spin-polarised): 1.7 min on 16 vCPUs (Intel Xeon)."]}}